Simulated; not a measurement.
{"formula": "Li4CaP2", "space_group": "R-3m", "property": "spin–orbit splittings at the band edges", "method": {"name": "r²SCAN with spin–orbit coupling", "program": "dft", "known_error": "In our tests on 11 semiconductors with no atom heavier than tellurium, r²SCAN's split-off energies were typically 5% under the measured ones (in Carrier and Wei, arXiv:cond-mat/0403409), while its gaps are usually too narrow, and its spin splittings have had only one test against measurement (Sakano et al., arXiv:1205.3005)."}, "notes": ["The bands, and so the gap, were made self-consistent with spin–orbit coupling, with no atom moved.", "The crystal has an inversion, which with time reversal keeps every level twofold, so no band's spins are split.", "Coordinates of k are in the reciprocal axes of the conventional cell.", "The remaining notes are on the crystal's structure and ground state.", "The gap in r²SCAN is typically 20 to 30% too narrow, by our tests."], "values": {"r²SCAN_gap_without_the_coupling_eV": 1.48, "r²SCAN_gap_with_the_coupling_eV": 1.46, "valence_top_at": "Γ", "conduction_bottom_at": "zone-boundary point k = (0, 0.5, 1)", "valence_spin_splitting_meV": 0, "valence_spin_splitting_coefficient_α_eV_Å": 0, "conduction_spin_splitting_meV": 0, "conduction_spin_splitting_coefficient_α_eV_Å": 0}, "structure": {"cell": {"a": 4.219, "c": 22.563}, "sites": [["Li", "6c", 0, 0, 0.1368], ["Li", "6c", 0, 0, 0.4236], ["Ca", "3a", 0, 0, 0], ["P", "6c", 0, 0, 0.2498]], "relaxed_in": "r²SCAN", "starting_structure": "a calculated one, made by putting other elements into a structure from the Materials Project or the Crystallography Open Database and relaxing it with the learned potential PET-OMat"}, "ground_state": {"method": "r²SCAN", "program": "dft", "energy_above_hull_meV_per_atom": 4, "magnetic_order": "none"}, "notes_on_the_results": {"notes": ["Without the coupling, the valence edge at Γ has three levels within 226 meV. With it, the second pair of levels there lies 32 meV lower than the first, and the third 246 meV lower. The closest fit to one threefold level has a split-off energy of 52 meV. That doesn't count as a value, since unrelated levels can fit an energy so far under their spread by chance.", "Without the coupling, the conduction edge isn't a threefold level that lies clear of the other bands, so it gets no split-off energy."]}, "run_times": {"this_property": ["r²SCAN+SOC single point with band energies (7 atoms, 100 k-points, with a search for the band edges over many further k-points): 13 s on 16 vCPUs (Intel Xeon)."]}}